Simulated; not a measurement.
{"formula": "Y2Pt2Sn", "space_group": "Cmmm", "property": "Mössbauer parameters", "of": {"nucleus": "119Sn"}, "method": {"name": "r²SCAN", "program": "dft", "known_error": "In our tests its isomer shifts missed 27 measured ones by 0.12 mm/s on average, and its splittings were typically a quarter off, and too large for tin(II)."}, "notes": ["The parameters are for atoms at rest. Velocities are for the γ ray of 23.87 keV. The splitting has the sign of eQVzz, for the excited level's tabulated quadrupole moment Q of −132 mb (Stone, IAEA, INDC(NDS)-0833, 2021).", "The isomer shift is against CaSnO₃ or SnO₂, from the density at the nucleus by a straight line that is fitted to the measured shifts of 27 sites. How well it ranks similar crystals hasn't been tested.", "Spin–orbit coupling is left out, which can move the gradients at and beside Pt and Sn. In our tests it moved some heavy elements' by next to nothing, and Bi's in Bi₂Se₃ by over half."], "structure": {"cell": {"a": 4.275, "b": 14.495, "c": 3.634}, "sites": [["Y", "4i", 0, 0.1354, 0], ["Pt", "4j", 0, 0.3115, 0.5], ["Sn", "2c", 0.5, 0, 0.5]], "relaxed_in": "r²SCAN", "starting_structure": "a calculated one from the Alexandria database"}, "values": {"sites": {"Sn": {"isomer_shift_mm_per_s": 1.8, "quadrupole_splitting_mm_per_s": -1.28, "Vzz_1e21_V_per_m2": 14.3, "asymmetry": 0.69, "Vzz_axis": "along c"}}}, "ground_state": {"method": "r²SCAN", "program": "dft", "energy_above_hull_meV_per_atom": 72, "magnetic_order": "none"}, "notes_on_the_results": {"notes": ["By Löwdin's projections, Sn's valence shell holds 1.43 s and 3.03 p electrons, of which the p orbital along the axis of Vzz holds 0.91 electrons, and the two across it 1.06 each on average. These counts move charge from anions to cations, so they compare only between sites with like neighbours, and to about 0.03 electron. In our tests an imbalance of under 0.2 electron followed the gradient poorly. In a few test crystals an s electron was worth about +3.6 mm/s of shift, and a p electron −0.4."]}, "run_times": {"this_property": ["r²SCAN single point with electric field gradients (5 atoms, 3,528 k-points): 13 s on 16 vCPUs (Intel Xeon).", "r²SCAN single point with electric field gradients (5 atoms, 1,650 k-points): 41 s on 4 vCPUs (Intel Xeon).", "r²SCAN single point (5 atoms, 768 k-points): 32 s on 4 vCPUs (AMD EPYC).", "Together these used 8.3 vCPU-minutes."]}}